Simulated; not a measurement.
{"formula": "Ca3PtO6", "space_group": "R-3", "property": "phonon spectrum", "method": {"name": "harmonic phonons by finite displacements in r²SCAN", "program": "The DFT code for the forces and phonopy 4.13 for the interpolation, with our own scripts for the force constants and sums", "known_error": "In our tests on crystals that r²SCAN makes magnetic metals, the highest optical frequency at Γ, without any longitudinal shift, was typically 4% from the measured one and at worst 19% (12 crystals), but it gave a stable ferromagnet (hcp Co) a large imaginary mode in two programs."}, "notes": ["The force constants are from frozen waves at 4 distinct wavevectors, on a superlattice that is at least 13 Å across.", "The electrons are smeared by 0.15 eV, which weakens any anomaly that comes from the Fermi surface.", "The sums over the modes are given whether or not the crystal survives to each temperature, and leave out anharmonicity, thermal expansion, the electrons' part and the spins' part.", "The k-points can move a metal's low modes far: in our tests a denser mesh raised one by half in one metal, and made a large imaginary one real in another.", "The spectrum is that of this magnetic state, and weak moments that the real metal lacks could hide an instability.", "An instability that the Fermi surface causes between the calculated wavevectors could be missed, as could a weak one to a uniform strain.", "The Debye temperature is that of a Debye spectrum with the same mean frequency, and can lie far from the usual one, which rests on the sound waves.", "The dispersion's lines are in the reciprocal axes of the conventional cell, and run from Γ up to the wave that doubles the primitive cell. A point with * is interpolated, which is least sure for the lowest branches, and can make a real mode imaginary.", "Wavevectors q are in the reciprocal axes of the conventional cell.", "The values leave out spin–orbit coupling.", "The remaining notes are on the crystal's structure and ground state.", "Without a U, r²SCAN can turn an insulating oxide or halide with moments into a metal.", "The magnetic orders were compared without spin–orbit coupling, which is strong on Pt, and can change which is lowest.", "r²SCAN can give a metal moments that are too large, or that the real one lacks, and can choose the wrong order."], "caution": "Some of these results are doubtful; see the notes after them.", "structure": {"cell": {"a": 9.389, "c": 10.899}, "sites": [["Ca", "18f", 0.0419, 0.2692, 0.2023], ["Pt", "3a", 0, 0, 0], ["Pt", "3b", 0, 0, 0.5], ["O", "18f", 0.0268, 0.1872, 0.4028], ["O", "18f", 0.0273, 0.1806, 0.8945]], "relaxed_in": "r²SCAN", "starting_structure": "a calculated one from the Open Quantum Materials Database"}, "values": {"has_imaginary_modes": false, "highest_frequency_cm-1": 674, "optical_frequencies_at_gamma_cm-1": [101, 109, 109, 157, 157, 176, 176, 176, 186, 192, 207, 207, 215, 220, 220, 223, 229, 229, 246, 246, 249, 249, 269, 269, 272, 272, 326, 326, 326, 341, 341, 343, 362, 368, 376, 381, 381, 390, 394, 394, 402, 424, 424, 437, 437, 489, 489, 553, 567, 567, 578, 581, 581, 586, 593, 593, 674], "frequencies_at_zone_boundary_cm-1": {"q = (1/2, 0, 1/2)": [65, 68, 76, 81, 116, 120, 143, 146, 164, 171, 177, 181, 191, 192, 196, 199, 216, 217, 225, 230, 238, 246, 246, 254, 254, 261, 270, 275, 284, 321, 326, 333, 333, 333, 349, 359, 367, 370, 380, 383, 389, 389, 395, 404, 426, 430, 432, 435, 492, 495, 531, 544, 563, 567, 577, 585, 590, 597, 657, 661], "q = (0, 1/2, 1)": [74, 86, 94, 100, 108, 120, 133, 144, 145, 165, 169, 179, 183, 192, 206, 209, 210, 220, 223, 231, 234, 246, 250, 256, 258, 262, 263, 269, 286, 321, 322, 325, 333, 339, 349, 362, 366, 373, 380, 380, 386, 389, 395, 410, 421, 429, 435, 442, 472, 483, 506, 539, 556, 573, 587, 604, 605, 611, 653, 663], "q = (0, 0, 3/2)": [98, 98, 99, 99, 99, 119, 136, 136, 143, 143, 161, 178, 193, 193, 206, 206, 217, 227, 227, 236, 243, 252, 254, 254, 257, 257, 266, 266, 275, 323, 326, 326, 329, 329, 354, 356, 364, 367, 367, 385, 385, 389, 390, 408, 426, 426, 435, 435, 485, 485, 490, 490, 568, 569, 594, 629, 629, 632, 632, 649]}, "dispersion_cm-1": {"(ζ, 0, 0)": {"ζ = 0": [0, 0, 0, 101, 109, 109, 157, 157, 176, 177, 177, 186, 192, 207, 207, 215, 220, 220, 223, 229, 229, 247, 247, 249, 249, 269, 269, 272, 272, 326, 326, 326, 341, 341, 343, 362, 368, 376, 381, 381, 390, 394, 394, 402, 424, 424, 437, 437, 489, 489, 553, 567, 567, 578, 581, 581, 586, 593, 593, 674], "ζ = 3/4*": [76, 83, 86, 97, 118, 128, 131, 133, 157, 162, 167, 180, 183, 191, 197, 210, 213, 217, 230, 231, 236, 244, 254, 259, 261, 262, 266, 273, 279, 321, 324, 326, 332, 335, 349, 363, 365, 374, 377, 383, 386, 389, 393, 406, 426, 428, 433, 438, 483, 490, 504, 520, 560, 573, 591, 600, 612, 614, 654, 657], "ζ = 3/2": [74, 86, 94, 100, 108, 120, 133, 144, 145, 165, 169, 179, 183, 192, 206, 209, 210, 220, 223, 231, 234, 246, 250, 256, 258, 262, 263, 269, 286, 321, 322, 325, 333, 339, 349, 362, 366, 373, 380, 380, 386, 389, 395, 410, 421, 429, 435, 442, 472, 483, 506, 539, 556, 573, 587, 604, 605, 611, 653, 663]}, "(ζ, ζ, 0)": {"ζ = 0": [0, 0, 0, 101, 109, 109, 157, 157, 176, 177, 177, 186, 192, 207, 207, 215, 220, 220, 223, 229, 229, 247, 247, 249, 249, 269, 269, 272, 272, 326, 326, 326, 341, 341, 343, 362, 368, 376, 381, 381, 390, 394, 394, 402, 424, 424, 437, 437, 489, 489, 553, 567, 567, 578, 581, 581, 586, 593, 593, 674], "ζ = 1/3*": [61, 73, 89, 100, 117, 122, 133, 141, 154, 165, 175, 182, 184, 196, 201, 205, 209, 214, 229, 230, 238, 247, 253, 256, 258, 260, 265, 272, 282, 321, 326, 329, 333, 339, 350, 358, 368, 374, 378, 382, 387, 390, 394, 409, 425, 426, 436, 438, 484, 487, 507, 543, 560, 573, 584, 592, 603, 609, 645, 667], "ζ = 1/2": [74, 86, 94, 100, 108, 120, 133, 144, 145, 165, 169, 179, 183, 192, 206, 209, 210, 220, 223, 231, 234, 246, 250, 256, 258, 262, 263, 269, 286, 321, 322, 325, 333, 339, 349, 362, 366, 373, 380, 380, 386, 389, 395, 410, 421, 429, 435, 442, 472, 483, 506, 539, 556, 573, 587, 604, 605, 611, 653, 663]}, "(0, 0, ζ)": {"ζ = 0": [0, 0, 0, 101, 109, 109, 157, 157, 176, 177, 177, 186, 192, 207, 207, 215, 220, 220, 223, 229, 229, 247, 247, 249, 249, 269, 269, 272, 272, 326, 326, 326, 341, 341, 343, 362, 368, 376, 381, 381, 390, 394, 394, 402, 424, 424, 437, 437, 489, 489, 553, 567, 567, 578, 581, 581, 586, 593, 593, 674], "ζ = 3/4*": [61, 61, 87, 103, 114, 114, 143, 143, 162, 171, 171, 183, 183, 183, 195, 215, 215, 221, 221, 225, 238, 249, 249, 259, 259, 263, 271, 271, 280, 320, 323, 323, 335, 335, 348, 365, 370, 376, 376, 383, 390, 390, 392, 397, 429, 429, 433, 433, 494, 494, 519, 519, 553, 575, 593, 593, 593, 633, 633, 665], "ζ = 3/2": [98, 98, 99, 99, 99, 119, 136, 136, 143, 143, 161, 178, 193, 193, 206, 206, 217, 227, 227, 236, 243, 252, 254, 254, 257, 257, 266, 266, 275, 323, 326, 326, 329, 329, 354, 356, 364, 367, 367, 385, 385, 389, 390, 408, 426, 426, 435, 435, 485, 485, 490, 490, 568, 569, 594, 629, 629, 632, 632, 649]}}, "density_of_states": {"bin_width_cm-1": 40, "percent_of_modes": [0, 3, 6, 5, 9, 11, 12, 1, 11, 13, 8, 1, 4, 2, 7, 3, 3]}, "mean_frequency_cm-1": 325, "mean_frequency_by_element_cm-1": {"Ca": 221, "Pt": 196, "O": 399}, "debye_temperature_of_the_mean_frequency_K": 624, "widest_gap_cm-1": 34, "branch_groups": [{"branches": 29, "range_cm-1": [0, 286], "kinetic_energy_percent": {"Ca": 56, "O": 27, "Pt": 17}}, {"branches": 15, "range_cm-1": [320, 410], "kinetic_energy_percent": {"O": 88}}, {"branches": 4, "range_cm-1": [421, 442], "kinetic_energy_percent": {"O": 92}}, {"branches": 12, "range_cm-1": [472, 674], "kinetic_energy_percent": {"O": 94}}], "zero_point_energy_meV_per_atom": 60.5, "vibrational_free_energy_meV_per_atom": {"50 K": 60, "100 K": 59, "200 K": 50, "298 K": 33, "600 K": -56, "1000 K": -230}, "vibrational_entropy_J_per_K_mol_atoms": {"50 K": 1.1, "100 K": 4.4, "200 K": 12.8, "298 K": 20.0, "600 K": 35.4, "1000 K": 47.7}, "isochoric_heat_capacity_J_per_K_mol_atoms": {"50 K": 2.5, "100 K": 8.0, "200 K": 16.1, "298 K": 20.0, "600 K": 23.5, "1000 K": 24.4}, "isochoric_specific_heat_at_298_K_J_per_g_K": 0.485, "mean_on_site_force_constant_N_per_m": {"Ca": 129, "Pt": 733, "O": 169}, "rms_displacement_along_one_axis_at_298_K_Å": {"Ca": 0.083, "Pt": 0.063, "O": 0.088}, "rms_displacement_along_one_axis_at_0_K_Å": {"Ca": 0.047, "Pt": 0.027, "O": 0.057}, "rms_displacement_by_axis_at_298_K_Å": {"Ca": {"c": 0.089, "perpendicular to c": 0.079}, "Pt": {"c": 0.067, "perpendicular to c": 0.06}, "O": {"c": 0.093, "perpendicular to c": 0.086}}}, "ground_state": {"method": "r²SCAN", "program": "dft", "energy_above_hull_meV_per_atom": 63, "magnetic_order": "ferromagnetic"}, "notes_on_the_results": {"notes": ["The zone's boundary is listed only where a wave doubles the cell. The softest mode there has 50% of its kinetic energy on Pt, 29% on Ca and 21% on O.", "It's calculated as a metal, without LO–TO splitting, so if the real crystal has a gap, the top of each band of modes may be too low.", "The forces are those of its calculated ferromagnetic order at 0 K.", "The remaining notes are on the crystal's structure and ground state.", "Spin–orbit coupling takes the ground state's density of states at the Fermi level from 0.56 to 0.30 per eV per atom. So large a change may come from a sharp peak, and is then unreliable.", "By the formula's charges, its Pt has four 5d electrons, and in an octahedron spin–orbit coupling usually leaves such an ion with no moment (J = 0). So the real crystal may well have no moments on Pt, and no order of them. In our tests K₂OsBr₆ and Ba₂YIrO₆ kept their moments even with the coupling, though both are really non-magnetic (Warzanowski et al., doi:10.1103/PhysRevB.108.125120, 2023; and Hammerath et al., arXiv:1707.06027, 2017).", "Spin–orbit coupling takes the ground state's largest spin moment from 0.63 to 0.43 μB."]}, "run_times": {"this_property": ["r²SCAN single point, 96 runs (spin-polarised): from 18 s (20 atoms, 128 k-points) to 3.7 min (40 atoms, 64 k-points) on 16 vCPUs (Intel Xeon), summing to 3.5 h.", "phonopy, phonon spectrum and thermal properties from given force constants (20 atoms): 2 s on 4 vCPUs (AMD EPYC).", "phonopy, phonon density of states from given force constants (20 atoms): 2 s on 4 vCPUs (AMD EPYC).", "phonopy, phonon dispersion from given force constants (20 atoms): 2 s on 4 vCPUs (AMD EPYC).", "Together these used 56 vCPU-hours."]}}